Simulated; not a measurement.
{"formula": "Ac2BiN", "space_group": "P4/nmm", "property": "electric field gradients and quadrupole couplings", "method": {"name": "r²SCAN+rVV10", "program": "dft", "known_error": "In our tests on 74 crystals, 83 quadrupole couplings of various elements lay typically 10% from the measured ones, and within 25% four times in five, though small ones can be far off."}, "notes": ["The gradients are for atoms at rest. Vzz is the tensor's principal value of largest size. A coupling is the size of eQVzz/h, for the isotope's tabulated quadrupole moment Q (Stone, IAEA, INDC(NDS)-0833, 2021, and for Bi arXiv:2503.19488). A site's number counts its element's sites in the structure's order. The gradients are calculated with harder PAW data than usual, which can change the gradients at elements other than Bi by about a tenth.", "Spin–orbit coupling is left out, which can move the gradients at and beside Bi. In our tests it moved some heavy elements' by next to nothing, and Bi's in Bi₂Se₃ by over half.", "The remaining notes are on the crystal's structure and ground state.", "Without spin–orbit coupling, the gap in r²SCAN+rVV10 of a compound of Pb, Bi or Po can be far wider than the real one, as it is in PbTe and Bi₂Te₃.", "With spin–orbit coupling a gap in r²SCAN+rVV10 is usually too narrow, so it needn't be nearer the real one than the gap without."], "structure": {"origin_choice": 2, "cell": {"a": 4.979, "c": 9.873}, "sites": [["Ac", "2a", 0.75, 0.25, 0], ["Ac", "2c", 0.25, 0.25, 0.3299], ["Bi", "2c", 0.25, 0.25, 0.7006], ["N", "2c", 0.25, 0.25, 0.0888]], "relaxed_in": "r²SCAN+rVV10", "starting_structure": "a guess, made by putting other elements into another crystal's structure, and relaxing or resizing it with learned potentials"}, "values": {"sites": {"Ac1": {"Vzz_1e21_V_per_m2": 24.4, "asymmetry": 0.0}, "Ac2": {"Vzz_1e21_V_per_m2": -30.2, "asymmetry": 0.0}, "Bi": {"Vzz_1e21_V_per_m2": -2.11, "asymmetry": 0.0, "Vzz_axis": "along c (along its bonds to Ac and N)", "isotope": "209Bi", "quadrupole_coupling_size_MHz": 21.5, "highest_NQR_line_MHz": 3.59}, "N": {"Vzz_1e21_V_per_m2": -1.44, "asymmetry": 0.0, "isotope": "14N", "quadrupole_coupling_size_MHz": 0.712, "highest_NQR_line_MHz": 0.534}}}, "ground_state": {"method": "r²SCAN+rVV10", "program": "dft", "energy_above_hull_meV_per_atom": 0, "magnetic_order": "none"}, "notes_on_the_results": {"notes": ["By Löwdin's projections, Bi's p orbital along the axis of Vzz holds 1.27 electrons, and the two across it 1.25 each on average. These counts move charge from anions to cations, so they compare only between sites with like neighbours, and to about 0.03 electron. In our tests an imbalance of under 0.2 electron followed the gradient poorly."]}, "run_times": {"this_property": ["r²SCAN+rVV10 single point with electric field gradients (8 atoms, 192 k-points, 800 eV cutoff): 42 s on 4 vCPUs (Intel Xeon).", "r²SCAN+rVV10 single point (8 atoms, 192 k-points): 31 s on 4 vCPUs (Intel Xeon).", "Together these used 4.9 vCPU-minutes."]}}